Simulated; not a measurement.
{"formula": "LiAsF6·H2O", "space_group": "Imma", "property": "band gap", "method": {"name": "HSE06, without phonons or spin–orbit coupling, but for the values that name the coupling", "program": "dft"}, "values": {"band_gap_eV": 7.1, "gap_type": "direct", "valence_top_at": "Γ", "conduction_bottom_at": "Γ", "least_direct_gap_eV": 7.1, "band_gap_with_spin_orbit_eV": 7.1}, "structure": {"cell": {"a": 7.406, "b": 10.491, "c": 6.13}, "sites": [["Li", "4c", 0.25, 0.25, 0.25], ["H", "8h", 0, 0.1766, 0.5142], ["As", "4a", 0, 0, 0], ["O", "4e", 0, 0.25, 0.418], ["F", "8h", 0, 0.0293, 0.7221], ["F", "16j", 0.1663, 0.1157, 0.035]], "relaxed_in": "r²SCAN", "starting_structure": "a measured one from the Crystallography Open Database"}, "ground_state": {"method": "r²SCAN", "program": "dft", "energy_above_hull_meV_per_atom": 0, "band_gap_eV": 5.68, "magnetic_order": "none"}, "notes_on_the_results": {"notes": ["Spin–orbit coupling doesn't change the gap in r²SCAN on this structure, and so is taken not to change HSE06's."], "on_the_method": {"known_error": "In our tests on 19 crystals other than halides to which it gave over 6 eV, HSE06 missed the measured gap, mostly an edge of absorption, by 0.65 eV on average, and was usually too narrow."}}, "run_times": {"this_property": ["HSE06 single point with band energies (22 atoms, 3×3×3 k-mesh, bands at 5 k-points): 16 s on 16 vCPUs (AMD EPYC).", "r²SCAN+SOC single point with band energies (22 atoms, 45 k-points, with a search for the band edges over many further k-points): 16 s on 16 vCPUs (AMD EPYC).", "Together these used 8.5 vCPU-minutes.", "Of these, the runs added for a study of the band edges with spin–orbit coupling (methods run: r²SCAN+SOC) used 4.3 vCPU-minutes.", "A calculation may also rest on runs that weren't added for it."]}}